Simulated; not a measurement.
{"formula": "Y2TeSe2", "space_group": "Immm", "property": "point defect", "of": {"defect": "F on Te's site"}, "method": {"name": "HSE06 supercell at one k-point, with the atoms held where r²SCAN+rVV10 left them after a search in PBEsol, and corrected for its size", "program": "VASP 6.6.1, with our DFT code for the band gap and the permittivities, and pydefect 0.10.1 for the correction"}, "notes": ["Charges from +1 to −1 were calculated, in a supercell of 50 atoms whose images lie 12.0 Å apart. There, at one mean-value k-point, away from Γ, VASP relaxed eleven defect structures with PBEsol, and then, with r²SCAN+rVV10, the best at each charge that the defect held. A relaxation stops, often at its first step in the second functional, once it is predicted to gain under 4 meV more in the first or 8 meV in the second, and that gain is counted. One that runs out of steps may have up to 50 meV left. The size correction (after Kumagai and Oba) uses a static permittivity of 11.9 to 16.4 by axis.", "Only the nearest neighbours are listed, so longer bonds may be left out.", "A shallow level's depth isn't the hybrid's own, since the model takes its mass and permittivity from the study in r²SCAN.", "The remaining notes are on the crystal's structure and ground state.", "The gap in r²SCAN+rVV10 is typically 20 to 30% too narrow, by our tests.", "With spin–orbit coupling a gap in r²SCAN+rVV10 is usually too narrow, so it needn't be nearer the real one than the gap without."], "caution": "Some of these results are doubtful; see the notes after them.", "values": {"host_band_gap_eV": 2.14, "stable_charges": [1, 0], "transition_levels": [{"charges": "+1/0", "above_valence_band_eV": 2.11, "below_conduction_band_eV": 0.03, "kind": "shallow donor"}]}, "structure": {"cell": {"a": 4.225, "b": 5.631, "c": 13.301}, "sites": [["Y", "4i", 0, 0, 0.1658], ["Te", "2b", 0, 0.5, 0.5], ["Se", "4j", 0.5, 0, 0.3096]], "relaxed_in": "r²SCAN+rVV10", "starting_structure": "a calculated one, made by putting other elements into a structure from the Materials Project or the Crystallography Open Database and relaxing it with the learned potential PET-OMat"}, "ground_state": {"method": "r²SCAN+rVV10", "program": "our DFT code", "energy_above_hull_meV_per_atom": 14, "magnetic_order": "none"}, "notes_on_the_results": {"notes": ["VASP then ran HSE06 on two of the defect's structures and on the perfect cell, with the atoms held. Those are the states that were stable in r²SCAN or might become so, and the hybrid hasn't tested any other charge. The valence-band top is the perfect cell's highest level, moved by r²SCAN's step from its k-point to the true top, and the gap of 2.1 eV is HSE06's by our DFT code. These values leave out spin–orbit coupling, which narrows the ground state's gap by 0.15 eV.", "As the Fermi level rises through the gap, the defect's charge goes from +1 to 0. (+1/0) is shallow: no deeper state of its electron was found, and a hydrogen-like model with a calculated band mass of 0.4 free-electron masses binds it by roughly 0.027 eV. No negative state was found to be stable in the gap.", "Counting from the valence-band top, the study from r²SCAN+rVV10's energies, in the same gap, has (+1/0) shallow, about 0.027 eV from the conduction-band bottom by a hydrogen-like model.", "At a charge of +1, it has 2 Y at 2.23 Å, where Te had 4 Y at 3.05 Å (of which 2 Y are now 4.14 Å away), and lies 1.1 Å off the site.", "In HSE06 some of the charge is in a band at a charge of 0, so that state is left out.", "At a charge of −1 the extra electrons spread widely from each of the search's usual starting structures that settled in PBEsol, whose conduction band lies too low. So four distorted starting structures were relaxed again at a k-point where that band lies 0.27 eV higher. None gave a settled structure with those electrons localised in the gap. A DX centre isn't ruled out.", "These further numbers aren't settled. A state at a charge of 0 isn't counted, since some of the charge is in a band. If it is counted, then by HSE06's own states, at +1 and 0, (+1/0) lies 0.16 eV inside the conduction band. The energy of so spread an electron depends on the cell. At its one k-point, the perfect crystal's lowest empty level lies 0.40 eV above the conduction-band bottom, and the electron gains up to 0.08 eV by exchange with itself."], "on_the_method": {"known_error": "Twenty donors' levels were 0.13 eV from measured ones on average, but the eight deeper than 0.1 eV were 0.3 off and the worst 1.2."}}, "run_times": {"this_property": ["Our DFT code, r²SCAN single point, 2 runs (5 atoms): 6 s (64 k-points) and 6 s (240 k-points) on 4 vCPUs.", "Our DFT code, r²SCAN single point with band energies, 2 runs (5 atoms, 64 k-points): 5 s (bands at 9 k-points) and 10 s (bands at 78 k-points) on 4 vCPUs.", "Our DFT code, HSE06 single point with band energies (5 atoms, 72 k-points, bands at 5 k-points): 83 s on 16 vCPUs (Intel Xeon).", "Our DFT code, r²SCAN single point with band energies (5 atoms, 135 k-points, bands at 4 k-points): 10 s on 4 vCPUs (Intel Xeon).", "Our DFT code, r²SCAN DFPT Γ-point phonons, permittivity and Born charges with their ground state (5 atoms, 96 k-points, further k-points of its own for the field's response): 27 s on 16 vCPUs (Intel Xeon).", "pydefect, finite-size charge corrections, 10 runs: 1 to 2 s each on 4 vCPUs (AMD EPYC), summing to 19 s.", "Its runs, timed or not, include those on the perfect crystal, and the semilocal search for the defect's structures."]}}